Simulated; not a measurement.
{"formula": "Bi2Te2S", "space_group": "R-3m", "property": "point defect", "of": {"defect": "S on Te's site"}, "method": {"name": "r²SCAN+rVV10 supercell at one k-point, searched from several starting structures in PBEsol, corrected for its size, and set against HSE06's band edges", "program": "VASP 6.6.1, with our DFT code for the band edges and the permittivity, and pydefect 0.10.1 for the correction", "known_error": "This sort of defect wasn't checked systematically, but donors' levels deeper than 0.1 eV were 0.4 eV from measured ones on average, and anion vacancies' 0.6 eV; formation energies were 0.5 eV off for Schottky and Frenkel pairs, nearly all in halides, and a like calculation of neutral oxygen vacancies was 0.8 eV off."}, "notes": ["Charges from +2 to −2 were calculated, in a supercell of 50 atoms whose images lie 11.3 Å apart. There, at one mean-value k-point, away from Γ, VASP relaxed 15 defect structures with PBEsol, and then, with r²SCAN+rVV10, the best at each charge that the defect held. A relaxation stops, often at its first step in the second functional, once it is predicted to gain under 4 meV more in the first or 8 meV in the second, and that gain is counted. One that runs out of steps may have up to 50 meV left. The size correction (after Kumagai and Oba) uses a static permittivity of 16 to 84 by axis.", "An electron that might trap itself beside it wasn't sought. Only the nearest neighbours are listed, so longer bonds may be left out.", "The remaining notes are on the crystal's structure and ground state.", "The ground state's two gaps alone don't show whether spin–orbit coupling has inverted the bands.", "Without spin–orbit coupling, the gap in r²SCAN+rVV10 of a compound of Pb, Bi or Po can be far wider than the real one, as it is in PbTe and Bi₂Te₃.", "With spin–orbit coupling a gap in r²SCAN+rVV10 is usually too narrow, unless the bands are inverted, so it needn't be nearer the real one than the gap without."], "caution": "Some of these results are doubtful; see the notes after them.", "structure": {"cell": {"a": 4.256, "c": 30.538}, "sites": [["Bi", "6c", 0, 0, 0.3901], ["Te", "6c", 0, 0, 0.2185], ["S", "3a", 0, 0, 0]], "relaxed_in": "r²SCAN+rVV10", "starting_structure": "a measured one from the Crystallography Open Database"}, "values": {"host_band_gap_eV": 0.78, "stable_charges": [0], "transition_levels": [], "formation_energy_with_fermi_level_at_valence_band_top_eV": {"0": 0.18}, "formation_energy_with_fermi_level_in_mid_gap_eV": 0.18, "growth_for_these_energies": {"favours_the_defect": "most", "chemical_potentials_from_elements_at_0_K_eV": {"S": -0.28, "Te": 0.0}, "in_equilibrium_with": ["solid Bi₂S₃ from the Materials Project"]}, "opposite_growth": {"chemical_potentials_from_elements_at_0_K_eV": {"S": -0.36, "Te": 0.0}, "in_equilibrium_with": ["solid Bi₂Te₃ from the Materials Project"], "adds_to_formation_energy_eV": 0.08}}, "ground_state": {"method": "r²SCAN+rVV10", "program": "our DFT code", "energy_above_hull_meV_per_atom": 0, "magnetic_order": "none"}, "notes_on_the_results": {"notes": ["Aligned by the mean electrostatic potential, HSE06's valence-band top lies 0.16 eV below r²SCAN+rVV10's, and its conduction-band bottom 0.05 eV above r²SCAN+rVV10's, whose gap is 0.57 eV with the supercell's settings. These values leave out spin–orbit coupling, which narrows the ground state's gap by 0.41 eV. Unless it is said below, a deep level stays put while those edges move, so its depth changes by that edge's shift.", "The defect is neutral at every Fermi level, with no level in the gap.", "At a charge of 0, it has 3 Bi at 2.75 Å, where Te had 3 Bi at 3.03 Å, and lies 0.4 Å off the site.", "With the Fermi level at the valence-band top, the formation energy is 1.85 eV at a charge of +2. By these runs that charge is never stable, and in a larger cell the defect may not keep it.", "The remaining notes are on the crystal's structure and ground state.", "Learned potentials relaxed some other structures of this formula and put them higher, and DFT didn't calculate them, so one may still be lower."]}, "run_times": {"this_property": ["Our DFT code, r²SCAN single point, 2 runs (5 atoms): 3 s (64 k-points) and 5 s (338 k-points) on 4 vCPUs (AMD EPYC).", "Our DFT code, r²SCAN single point with band energies, 3 runs (5 atoms): from 3 s (169 k-points, bands at 3 k-points) to 6 s (169 k-points, bands at 88 k-points) on 4 vCPUs, summing to 14 s.", "Our DFT code, HSE06 single point with band energies (5 atoms, 100 k-points, bands at 3 k-points): 28 s on 16 vCPUs (AMD EPYC).", "Our DFT code, r²SCAN DFPT Γ-point phonons, permittivity and Born charges with their ground state (5 atoms, 338 k-points, further k-points of its own for the field's response): 2.3 min on 4 vCPUs (Intel Xeon 6975P-C).", "pydefect, finite-size charge corrections, 14 runs: 2 to 3 s each on 4 vCPUs (Intel Xeon), summing to 29 s.", "Its runs, timed or not, include those on the perfect crystal, and any on an element, but not those behind its hull of competing phases."]}}